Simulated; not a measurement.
{"formula": "Ir2S3", "space_group": "Pbcn", "property": "relaxed structure and ground state", "method": {"name": "r²SCANh", "program": "dft", "in_general": "The crystal is relaxed with density functional theory in a plane-wave PAW code, using r²SCANh, a hybrid of r²SCAN with a tenth of exact exchange, with spin. DFT starts from a learned potential's guess (PET-MAD or PET-OMat) where that lies near the starting structure, and from the starting structure too where the guess goes far. A few collinear magnetic orders are tried wherever a moment survives, and the relaxation keeps the starting symmetry unless such an order lowers it. All this is at 0 K, for perfectly ordered crystals, without zero-point energy, spin–orbit coupling, a Hubbard U or long-range dispersion forces. Here r²SCAN relaxes each crystal first and searches its magnetic orders. r²SCANh then relaxes it again on a coarser k-mesh, and its energy is corrected to the usual mesh by the change that r²SCAN shows between the two. That leaves an error of about 2 meV per atom in an insulator, and up to 20 in a metal. Where both functionals give a crystal no moments and a gap of over 0.15 eV, and r²SCAN shows that the coarser mesh displaces its structure, that is corrected in the same way."}, "structure": {"cell": {"a": 8.475, "b": 6.01, "c": 6.153}, "sites": [["Ir", "8d", 0.1075, 0.2494, 0.0301], ["S", "4c", 0, 0.545, 0.25], ["S", "8d", 0.15, 0.1092, 0.3907]], "relaxed_in": "r²SCANh", "starting_structure": "a calculated one from the Materials Project", "before_relaxation": {"space_group": "Pbcn", "cell": {"a": 8.514, "b": 6.04, "c": 6.175}, "sites": [["Ir", "8d", 0.108, 0.2492, 0.0296], ["S", "4c", 0, 0.5447, 0.25], ["S", "8d", 0.1501, 0.1094, 0.3911]]}}, "values": {"volume_Å3_per_atom": 15.67, "density_g_per_cm3": 10.19, "formation_energy_eV_per_atom": -0.575, "band_gap_eV": 1.72, "least_direct_gap_eV": 1.76, "magnetic_order": "none"}, "notes_on_the_results": {"notes": ["Relaxed Ir₂S₃: space group Pbcn, 20 atoms in the primitive cell, 15.67 Å³ per atom, 10.19 g/cm³", "Neighbours: Ir has 6 S at 2.31 to 2.41 Å [IrS₆ octahedron, angles 78 to 109°]. S1 has 4 Ir (2 at 2.31 and 2 at 2.41 Å). S2 has 4 Ir at 2.35 to 2.40 Å. The shortest Ir–Ir distance is 3.26 Å.", "Formation energy: −0.575 eV per atom, from fcc Ir (space group Fm-3m) and orthorhombic S₈ (space group Fddd).", "Magnetism: no moments.", "r²SCAN had relaxed the crystal to 15.80 Å³ per atom.", "Band gap (r²SCANh): 1.72 eV, indirect, from Γ to a point near k = (0.48, 0.5, 0.35). The least direct gap is 1.76 eV, at Γ. On this structure r²SCAN's gap is 1.14 eV, from Γ to a point near k = (0, 0.27, 0), and its least direct gap is 1.20 eV. Here k is in the reciprocal axes of the conventional cell."]}, "run_times": {"this_calculation": ["r²SCAN single point, 3 runs (20 atoms): from 6 s (3×3×3 k-mesh) to 11 s (108 k-points) on 4 vCPUs (AMD EPYC), summing to 27 s.", "r²SCAN single point (20 atoms, 192 k-points): 7 s on 16 vCPUs (AMD EPYC).", "r²SCAN relaxation (20 atoms, 36 k-points, 6 steps): 6 s on 16 vCPUs (AMD EPYC).", "r²SCANh relaxation (20 atoms, 3×3×3 k-mesh, 5 steps): 46 s on 16 vCPUs (AMD EPYC).", "r²SCAN single point with band energies (20 atoms, 36 k-points, bands at 73 k-points): 9 s on 16 vCPUs (AMD EPYC).", "r²SCAN single point with band energies, 2 runs (20 atoms, 36 k-points): 11 s (bands at 28 k-points) and 14 s (bands at 17 k-points) on 4 vCPUs (AMD EPYC).", "r²SCANh single point with band energies (20 atoms, 64 k-points, bands at 3 k-points): 1.9 min on 16 vCPUs (Intel Xeon).", "Together these used 53 vCPU-minutes."]}}